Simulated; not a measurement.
{"formula": "Rb2BaCdBi2", "space_group": "Pmc2_1", "property": "relaxed structure and formation energy", "method": {"name": "r²SCAN+rVV10", "program": "dft"}, "notes": ["The hull is built from a list of measured and predicted phases of these elements, in the same method. Most of those were relaxed by a learned potential and then loosely by DFT, which in a few left the potential's cell as it was.", "Without spin–orbit coupling, which lowers free atoms of Tl, Pb, Bi and Po, the cohesive energy is too high.", "A label such as Rb1 counts that element's sites, in the structure's order.", "The formation energy is relative to bcc Rb, bcc Ba, hcp Cd and rhombohedral Bi.", "Our list of phases has no other structure of this formula, so none was compared.", "Without spin–orbit coupling, the gap in r²SCAN+rVV10 of a compound of Pb, Bi or Po can be far wider than the real one, as it is in PbTe and Bi₂Te₃."], "caution": "Some of these results are doubtful; see the notes after them.", "values": {"formation_energy_eV_per_atom": -0.694, "energy_above_hull_meV_per_atom": 0, "cohesive_energy_eV_per_atom": 2.41, "band_gap_eV": 0.09, "gap_is_direct": false, "least_direct_gap_eV": 0.13, "density_g_per_cm3": 5.98, "volume_Å3_per_atom": 38.8, "magnetic_order": "none", "formation_energy_with_spin_orbit_eV_per_atom": -0.688, "band_gap_with_spin_orbit_eV": 0.0, "states_at_fermi_level_with_spin_orbit_per_eV_per_atom": null, "dimensions_of_bonding": 3, "is_polar": true, "nearest_neighbours_Å": {"Cd–Bi": 3.07, "Rb–Bi": 3.53, "Ba–Bi": 3.54}, "neighbours": {"Rb1": "4 Bi (1 at 3.53, 2 at 3.56 and 1 at 3.70 Å), 4 Rb (2 at 3.88 and 2 at 3.90 Å), 2 Cd at 4.16 Å and 2 Ba at 4.21 and 4.23 Å", "Rb2": "5 Bi (2 at 3.73, 1 at 3.99 and 2 at 4.25 Å), 6 Rb (2 at 3.88, 2 at 3.90 and 2 at 4.60 Å) and 2 Cd at 4.10 and 4.33 Å", "Ba": "5 Bi (1 at 3.54, 2 at 3.56 and 2 at 3.66 Å), 4 Cd (2 at 3.67 and 2 at 4.19 Å) and 2 Rb at 4.21 and 4.23 Å [1 more Bi at 4.21 Å]", "Cd": "4 Bi (2 at 3.07, 1 at 3.13 and 1 at 3.24 Å), 4 Ba (2 at 3.67 and 2 at 4.19 Å) and 4 Rb (1 at 4.10, 2 at 4.16 and 1 at 4.33 Å)", "Bi1": "2 Cd at 3.07 Å (116° apart), 6 Rb (4 at 3.53 to 3.73 and 2 at 4.25 Å) and 1 Ba at 3.54 Å [1 more Ba at 4.21 Å]", "Bi2": "2 Cd at 3.13 and 3.24 Å, 3 Rb (2 at 3.56 and 1 at 3.99 Å) and 4 Ba (2 at 3.56 and 2 at 3.66 Å)"}, "lowest_mixture_of_other_formulas": [{"formula": "RbBaBi", "space_group": "P6_3/mmc", "share_of_atoms": 0.5, "formation_energy_eV_per_atom": -0.93, "structure_is_from": "Alexandria"}, {"formula": "RbCdBi", "space_group": "P4/nmm", "share_of_atoms": 0.5, "formation_energy_eV_per_atom": -0.422, "structure_is_from": "OQMD"}], "energy_above_that_mixture_meV_per_atom": -18}, "structure": {"cell": {"a": 5.21, "b": 10.326, "c": 8.655}, "sites": [["Rb", "2a", 0, 0.1594, 0], ["Rb", "2b", 0.5, 0.0759, 0.3176], ["Ba", "2a", 0, 0.4566, 0.3364], ["Cd", "2b", 0.5, 0.3279, 0.6833], ["Bi", "2a", 0, 0.1899, 0.5936], ["Bi", "2b", 0.5, 0.3907, 0.0497]], "relaxed_in": "r²SCAN+rVV10", "before_relaxation": {"source": "a calculated one, made by putting other elements into a structure from the Materials Project or the Crystallography Open Database and relaxing it with the learned potential PET-OMat", "space_group": "Pmc2_1", "cell": {"a": 5.316, "b": 10.568, "c": 8.869}, "sites": [["Rb", "2a", 0, 0.16, 0], ["Rb", "2b", 0.5, 0.0876, 0.3295], ["Ba", "2a", 0, 0.4593, 0.3422], ["Cd", "2b", 0.5, 0.3304, 0.6865], ["Bi", "2a", 0, 0.194, 0.5997], ["Bi", "2b", 0.5, 0.3907, 0.0552]]}}, "notes_on_the_results": {"notes": ["DFT reaches this structure both by itself and after a learned potential has taken the relaxation's first steps. No distortion of lower symmetry was looked for, except any that an order of spins or orbitals brings, so the crystal may be unstable against one.", "The values with spin–orbit coupling rest on a further run, with no atom moved. All the others leave it out. Its states at the Fermi level have no value with spin–orbit coupling, since the mesh of k-points doesn't resolve so few.", "With a gap as narrow as this crystal's, r²SCAN+rVV10 can put the wrong valley lowest, as it does in Ge.", "The relaxed crystal is itself among the listed phases, one from Alexandria.", "No moments survive from a start with parallel spins.", "The band gap is indirect, from the zone-boundary point k = (0, 0.5, 0) to Γ. The least direct gap lies at Γ. Here k is in the reciprocal axes of the conventional cell.", "With spin–orbit coupling it has no gap, as the valence and conduction bands touch."], "on_the_method": {"known_error": "On compounds with a large volume per atom in our tests, it missed measured formation enthalpies by 0.06 eV per atom and volumes by 1.7% on average. Its competing phases and elements may have used any of our builds. Put on one zero, their energies agreed within 0.13 meV per atom in nine of ten, but about one magnetic run in fifty ended in another state."}}, "run_times": {"relaxation_and_ground_state": ["r²SCAN+rVV10 single point, 5 runs (12 atoms): from 18 s (72 k-points, light settings) to 27 s (96 k-points) on 4 vCPUs (AMD EPYC), summing to 1.9 min.", "r²SCAN+rVV10 single point (12 atoms, 72 k-points, spin-polarised, light settings): 13 s on 16 vCPUs (AMD EPYC).", "r²SCAN+rVV10 relaxation, 3 runs (12 atoms): from 14 s (45 k-points, 5 steps) to 29 s (90 k-points, 7 steps) on 16 vCPUs, summing to 68 s.", "r²SCAN+rVV10 single point with band energies, 3 runs (12 atoms, 108 k-points): from 14 s (bands at 15 k-points) to 29 s (bands at 116 k-points) on 16 vCPUs (AMD EPYC), summing to 57 s.", "r²SCAN+rVV10+SOC single point with band energies, 2 runs (12 atoms, 60 k-points): 37 s (bands at 13 k-points) and 58 s (with a search for the band edges over many further k-points) on 16 vCPUs (AMD EPYC).", "r²SCAN+rVV10+SOC single point with density of states (12 atoms, 54 k-points, 432-point k-mesh for the density of states): 4.5 min on 16 vCPUs (AMD EPYC).", "Together these used 2.4 vCPU-hours."]}}